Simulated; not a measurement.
{"formula": "NaLiH2", "space_group": "R-3m", "property": "effective masses", "method": {"name": "r²SCAN without spin–orbit coupling or phonons, as the bare bands' conductivity masses, averaged over each edge's carriers at 300 K", "program": "The DFT code and BoltzTraP2 26.3.1", "known_error": "In our tests against HSE06 with spin–orbit coupling, r²SCAN's mean masses were 8% off for the electrons of 12 semiconductors and 13% off for the holes of nine, which were mostly too light."}, "notes": ["A carrier's mass is the harmonic mean over directions.", "The distance to the next band is the least at one k-point, among the states within 0.1 eV of the edge.", "Coordinates of k are in the reciprocal axes of the conventional cell.", "The remaining notes are on the crystal's structure and ground state.", "The gap in r²SCAN is typically 20 to 30% too narrow, by our tests."], "structure": {"cell": {"a": 3.132, "c": 15.423}, "sites": [["Na", "3a", 0, 0, 0], ["Li", "3b", 0, 0, 0.5], ["H", "6c", 0, 0, 0.2406]], "relaxed_in": "r²SCAN", "starting_structure": "a calculated one from the Alexandria database"}, "values": {"electron_mass_mₑ": 0.72, "electron_masses_by_direction_mₑ": {"in the ab plane": 0.83, "along c": 0.57}, "electron_density_of_states_mass_mₑ": 1.8, "effective_density_of_conduction_states_at_300_K_per_cm3": 5.9e+19, "conduction_bottom_at": "Γ", "distance_to_the_next_conduction_band_eV": 0.12, "hole_mass_mₑ": 1.2, "hole_masses_by_direction_mₑ": {"in the ab plane": 1.2, "along c": 1.2}, "hole_density_of_states_mass_mₑ": 11, "effective_density_of_valence_states_at_300_K_per_cm3": 9.2e+20, "valence_top_at": "near k = (0.25, 0.25, 0)", "distance_to_the_next_valence_band_eV": 0.97}, "ground_state": {"method": "r²SCAN", "program": "dft", "energy_above_hull_meV_per_atom": 44, "magnetic_order": "none"}, "run_times": {"this_property": ["r²SCAN single point with band energies, 6 runs (4 atoms, 256 k-points): from 4 s (bands at 1 k-point) to 7 s (bands at 320 k-points) on 4 vCPUs (Intel Xeon), summing to 33 s.", "BoltzTraP2, band interpolation and Boltzmann transport (4 atoms, 4 bands, 630 irreducible k-points): 12 s on 4 vCPUs (Intel Xeon).", "Together these used 3.0 vCPU-minutes."]}}